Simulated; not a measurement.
{"formula": "YPd3In2", "space_group": "P-3m1", "property": "orbital make-up of the electronic states", "method": {"name": "r²SCAN, with Löwdin's projections of the states", "program": "our DFT code", "known_error": "In our tests on 61 crystals, our DFT code and VASP agreed within 0.05 eV on a centre and 1 point on a share nine times in ten, but another choice of orbitals often changes a share by 10 to 60% of itself, and typically moves a centre by 0.1 eV, or by 0.3 for an early metal's d and 0.7 for a metal's p."}, "notes": ["Our DFT code projects the states on free atoms' orbitals, made orthogonal by Löwdin's method, and our own script averages over energy, so counts and shares are approximate.", "A shell's centre is the mean energy of the middle 80% of its filled states, over all its element's atoms, and its marks are the means around their 10% and 90% points. Its count includes its share of the bonds, so a formally empty shell has one too.", "Energies are from the Fermi level, and states are counted down to −12 eV, or −17 for Y 4d, In 5s and In 5p. A shell may have gaps between its marks, so its centre is a mean and needn't be a level. Weight in a distant band can pull a mark far out, and the centre too.", "Densities of states are of both spins, and are converged to about 5%, except beside narrow peaks and in dips. Those at the Fermi level are averaged over about 0.1 eV, so beside a steep edge they take in its tail.", "The rest of the states lies in shells that aren't named, such as most elements' outer s, or in no orbital, as between the atoms. Most metals' empty p shells aren't projected on, so their neighbours' counts and shares take in part of that weight.", "The d shell of Y is wide enough to take in part of the neighbours' states, so its weight in the filled states and at the Fermi level can be too high.", "These states are calculated without spin–orbit coupling, which would split In 5p."], "caution": "The crystal's structure or ground state is in some doubt; see the notes after the results.", "values": {"filled_shells": {"Y 4d": {"electrons_per_atom": 2.0, "centre_eV": -2.87, "lower_mark_eV": -5.9, "upper_mark_eV": -0.4}, "Pd 4d": {"electrons_per_atom": 9.3, "centre_eV": -3.26, "lower_mark_eV": -4.4, "upper_mark_eV": -2.0}, "In 5s": {"electrons_per_atom": 1.1, "centre_eV": -6.28, "lower_mark_eV": -8.2, "upper_mark_eV": -1.7}, "In 5p": {"electrons_per_atom": 2.2, "centre_eV": -3.16, "lower_mark_eV": -6.2, "upper_mark_eV": -0.5}}, "states_at_the_fermi_level_per_eV_per_atom": 0.41, "mean_states_per_eV_per_atom_in_ranges_from_the_fermi_level": {"−1.5 to 0 eV": 0.44, "−0.3 to 0 eV": 0.4, "0 to 0.3 eV": 0.39, "0 to 1.5 eV": 0.39}, "shares_at_the_fermi_level_percent": {"In 5p": 36, "Pd 4d": 25, "Y 4d": 24, "In 5s": 5, "the rest": 11}, "states_at_the_fermi_level_per_eV_per_atom_of_its_element": {"Y 4d": 0.59, "Pd 4d": 0.21, "In 5s": 0.059, "In 5p": 0.44}}, "structure": {"cell": {"a": 4.718, "c": 11.618}, "sites": [["Y", "2d", "1/3", "2/3", 0.1701], ["Pd", "2c", 0, 0, 0.2665], ["Pd", "2d", "1/3", "2/3", 0.4246], ["Pd", "2d", "1/3", "2/3", 0.9181], ["In", "1a", 0, 0, 0], ["In", "1b", 0, 0, 0.5], ["In", "2d", "1/3", "2/3", 0.6671]], "relaxed_in": "r²SCAN", "starting_structure": "a calculated one from the Alexandria database"}, "ground_state": {"method": "r²SCAN", "program": "our DFT code", "energy_above_hull_meV_per_atom": 23, "magnetic_order": "none"}, "notes_on_the_results": {"notes": ["Within 1.5 eV of the Fermi level the density of states, per eV and atom and averaged over about 0.1 eV, is highest (0.73) at −1.00 eV. It stays above half of that from −1.18 to +0.18 eV. Within 1.5 eV of the Fermi level it is lowest (0.22) at −1.30 eV.", "The remaining notes are on the crystal's structure and ground state.", "The crystal lies 23 meV per atom above another structure of this formula, one built by analogy with a form of CePd₃In₂, in space group Pnma."]}, "run_times": {"this_property": ["Our DFT code, r²SCAN single point with density of states (12 atoms, 243 k-points, 1,536-point k-mesh for the density of states): 35 s on 16 vCPUs (Intel Xeon)."]}}